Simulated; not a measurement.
{"formula": "Mn4Ta2O9", "space_group": "Cc", "property": "band gap", "method": {"name": "HSE06, without phonons or spin–orbit coupling, but for the values that name the coupling", "program": "dft", "known_error": "In our tests on 44 magnetic insulators of 3d metals, HSE06 missed the measured gap, mostly an edge of absorption, by 0.7 eV on average, and was usually too wide."}, "notes": ["Excitations within a partly filled d shell can absorb light far below this gap.", "That is with the moments along c, and is only an estimate, since a magnet's band edges may be other states in the two methods.", "Coordinates of k are in the reciprocal axes of the conventional cell.", "The remaining notes are on the crystal's structure and ground state.", "r²SCAN+U can choose the wrong magnetic order, or give one to a crystal that really has none."], "caution": "The crystal's structure or ground state is in some doubt; see the notes after the results.", "structure": {"cell": {"a": 9.92, "b": 5.327, "c": 13.251, "beta": 92.79}, "sites": [["Mn", "4a", 0, -0.0058, 0], ["Mn", "4a", 0.0289, 0.0125, 0.2393], ["Mn", "4a", 0.2041, 0.4998, 0.5748], ["Mn", "4a", 0.372, 0.0146, 0.4094], ["Ta", "4a", 0.1578, 0.4838, 0.8413], ["Ta", "4a", 0.3209, 0.0086, 0.1664], ["O", "4a", 0.0317, 0.2047, 0.8692], ["O", "4a", 0.0776, 0.3527, 0.4581], ["O", "4a", 0.1455, 0.1301, 0.1074], ["O", "4a", 0.204, 0.3015, 0.716], ["O", "4a", 0.2377, 0.1903, 0.2981], ["O", "4a", 0.3024, 0.3596, 0.9237], ["O", "4a", 0.3579, 0.1878, 0.5515], ["O", "4a", 0.4056, 0.3137, 0.1335], ["O", "4a", 0.4686, 0.1135, 0.7604]], "relaxed_in": "r²SCAN+U (U = 1.7 eV on Mn)", "starting_structure": "a calculated one from the Materials Project"}, "values": {"band_gap_eV": 3.99, "gap_type": "indirect", "valence_top_at": "zone-boundary point k = (0.5, 0.5, 0)", "conduction_bottom_at": "Γ", "least_direct_gap_eV": 4.07, "least_direct_gap_at": "zone-boundary point k = (0.5, 0.5, 0)", "band_gap_with_spin_orbit_eV": 3.92, "sizes_of_the_largest_moments_within_atomic_spheres_μB": {"Mn": 4.18}}, "measured": ["Measured on Mn4Ta2O9 (P-3c1): band gap 3.5 eV (powder, UV-vis diffuse reflectance).", "Measured on Mn4Ta2O9 (trigonal corundum-derived, P-3c1): ordered moment 4.8 μB (for Mn, 1 K, powder neutron diffraction)."], "ground_state": {"method": "r²SCAN+U", "program": "dft", "energy_above_hull_meV_per_atom": 15, "band_gap_eV": 3.05, "band_gap_with_spin_orbit_eV": 2.97, "magnetic_order": "antiferromagnetic"}, "notes_on_the_results": {"notes": ["The gap with spin–orbit coupling is HSE06's, less the 0.07 eV that the coupling takes from the gap in r²SCAN+U on this structure.", "The remaining notes are on the crystal's structure and ground state.", "The crystal lies 15 meV per atom above another structure of this formula, one from the Materials Project in space group P-3c1."]}, "run_times": {"this_property": ["HSE06 single point with band energies (30 atoms, 24 k-points, bands at 6 k-points, spin-polarised): 2.3 min on 16 vCPUs (AMD EPYC)."]}}